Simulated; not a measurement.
{"formula": "In2Se5", "space_group": "I4/m", "property": "surface energy and band edges", "of": {"face": "(1 0 0)", "termination": "2 Se, with In2Se at 1.38 Å beneath it as cut"}, "method": {"name": "r²SCAN+rVV10 on a slab, with HSE06 for the band edges that are marked so", "program": "dft", "known_error": "In our tests on ten faces, ionisation energies were on average 0.4 eV off in HSE06 and 0.8 in r²SCAN, and up to 1.1 and 1.7 too low (MgO), and seven faces' affinities 0.3 and 0.4 eV off on average, and up to 0.9 and 1.2; the surface energy is untested."}, "notes": ["The band edges are the crystal's own, and leave out the face's states in the gap.", "The cut breaks 3.9 Se–Se (2.67 Å) bonds per nm², for the two new faces together.", "The slab is bare and stoichiometric. A learned potential (PET-OMat) chose its cut and starting positions, from which r²SCAN+rVV10 relaxed it, with its middle held. A reconstruction may have been missed.", "The remaining notes are on the crystal's structure and ground state.", "The gap in r²SCAN+rVV10 is typically 20 to 30% too narrow, by our tests."], "caution": "The crystal's structure or ground state is in some doubt; see the notes after the results.", "structure": {"cell": {"a": 7.345, "c": 7.001}, "sites": [["In", "4d", 0, 0.5, 0.25], ["Se", "2a", 0, 0, 0], ["Se", "8h", 0.1874, 0.3115, 0]], "relaxed_in": "r²SCAN+rVV10", "starting_structure": "a calculated one from the Open Quantum Materials Database", "slab": {"atoms": 42, "thickness_A": 22.0, "surface_cell": {"a": 7.0, "b": 7.34, "gamma": 90.0}}}, "values": {"surface_energy_J_per_m2": 0.34, "ionisation_energy_eV": 6.35, "electron_affinity_eV": 4.78, "ionisation_energy_hse06_eV": 6.55, "electron_affinity_hse06_eV": 4.6, "gap_at_face_eV": 1.44, "filled_surface_states_above_valence_top_eV": 0.13, "tensile_surface_stress_averaged_over_directions_N_per_m": 0.1, "outer_atoms_move_out_from_slab_middle_A": {"Se": {"least": -0.1, "greatest": 0.17}}}, "ground_state": {"method": "r²SCAN+rVV10", "program": "dft", "energy_above_hull_meV_per_atom": 43, "magnetic_order": "none"}, "notes_on_the_results": {"notes": ["The remaining notes are on the crystal's structure and ground state.", "Another structure of this formula, one built by analogy with a form of In₂Te₅, in space group Cc, lies 24 meV per atom below the crystal."]}, "run_times": {"this_property": ["The learned potential PET-OMat, first guess at the structure, which DFT may not use (7 atoms): 8 s on 4 vCPUs (Intel Xeon).", "The learned potential PET-OMat, screening and relaxations of candidate slabs, 3 runs (at most 128 atoms): from 39 s (1 face) to 4.0 min (12 faces) on 16 vCPUs, summing to 5.4 min.", "r²SCAN+rVV10 relaxation in a fixed cell, 6 runs (cell with vacuum): from 19 s (28 atoms, 9 k-points, 4 steps) to 52 s (56 atoms, 6 k-points, 6 steps) on 16 vCPUs (AMD EPYC), summing to 3.3 min.", "r²SCAN+rVV10 single point, 7 runs (cell with vacuum): from 15 s (21 atoms, 16 k-points) to 24 s (28 atoms, 16 k-points) on 16 vCPUs (AMD EPYC), summing to 2.2 min.", "r²SCAN+rVV10 single point, 5 runs: from 10 s (7 atoms, 63 k-points) to 20 s (28 atoms, 4 k-points, cell with vacuum) on 4 vCPUs (AMD EPYC), summing to 67 s.", "r²SCAN+rVV10 single point with band energies, 3 runs (cell with vacuum): from 40 s (42 atoms, 9 k-points, bands at 16 k-points) to 57 s (56 atoms, 6 k-points, bands at 14 k-points) on 16 vCPUs (AMD EPYC), summing to 2.4 min.", "r²SCAN+rVV10 single point with band energies, 2 runs (7 atoms, bands at 1 k-point): 6 s (45 k-points) and 6 s (32 k-points) on 4 vCPUs (AMD EPYC).", "HSE06 single point with band energies (7 atoms, 45 k-points, bands at 5 k-points): 14 s on 16 vCPUs (AMD EPYC).", "HSE06 single point, 3 runs (4 k-points, cell with vacuum): from 22 s (21 atoms) to 2.5 min (42 atoms) on 16 vCPUs (AMD EPYC), summing to 3.5 min.", "Together these used 4.6 vCPU-hours.", "These runs were for 3 cuts of its faces together."]}}